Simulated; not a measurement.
{"formula": "Cu2CdGeS4", "space_group": "Pmn2_1", "property": "an insulator's quasiparticle gap, as photoemission measures it", "method": {"name": "G₀W₀, starting from the crystal as relaxed in r²SCAN", "program": "dft", "settings": {"start": "PBE"}, "as_run": ["G₀W₀ from PBE, by the DFT code, on the structure that r²SCAN relaxed in the DFT code, with the screening's full dependence on frequency and without spin–orbit coupling or phonons."], "by_quantity": ["band gap, least direct gap: G₀W₀ from PBE"], "in_general": "One step of many-body perturbation theory corrects a starting functional's band edges for screened exchange and correlation. Excitons, phonons and spin–orbit coupling, which usually lower absorption edges, are left out. Started from r²SCAN it averaged 0.1 eV above 24 simple solids' measured gaps, and started from HSE06 0.3, scattering by 0.2. Those tests extrapolated the basis, where this calculation takes the DFT code's correction for it, and their errors needn't hold where compact d or f levels form a band edge. The DFT code calculates the quasiparticle levels. Our own scripts extrapolate them in k-points, apply the DFT code's correction for the incomplete basis, interpolate the corrections onto the crystal's denser bands, and for heavy atoms may estimate spin–orbit coupling from its effect in r²SCAN.", "caveats": ["One step of GW depends on its start. From PBE it usually leaves gaps too narrow, most with shallow filled d levels, or where it more than doubles PBE's gap."]}, "notes": ["G₀W₀ from PBE, by the DFT code, on the structure that r²SCAN relaxed in the DFT code, with the screening's full dependence on frequency and without spin–orbit coupling or phonons."], "caution": "Some of these results are doubtful; see the notes after them.", "structure": {"cell": {"a": 7.698, "b": 6.536, "c": 6.293}, "sites": [["Cu", "4b", 0.2494, 0.172, 0], ["Cd", "2a", 0, 0.3423, 0.498], ["Ge", "2a", 0, 0.6776, 0.9958], ["S", "2a", 0, 0.3451, 0.9027], ["S", "2a", 0, 0.7047, 0.3523], ["S", "4b", 0.2304, 0.8449, 0.863]], "relaxed_in": "r²SCAN", "starting_structure": "a measured one from the Crystallography Open Database"}, "values": {"band_gap_by_G₀W₀_from_PBE_in_eV": 1.54, "least_direct_gap_by_G₀W₀_from_PBE_in_eV": 1.54, "excess_of_the_least_direct_gap_over_the_band_gap_by_G₀W₀_from_PBE_in_eV": 0}, "notes_on_the_results": {"notes": ["Band gap by G₀W₀: 1.54 eV, direct, at Γ.", "In PBE, G₀W₀'s two edge states lie 0.48 eV apart. With bare exact exchange in place of PBE's exchange and correlation they would lie 9.5 eV apart, so screening takes back 8.0 eV. The quasiparticles' weights Z are 0.68 at the top and 0.75 at the bottom.", "Convergence: 64 k-points, with the screening and the empty bands cut off at 100 eV, give an unconverged 1.09 eV between the final edge states. Extrapolating the mesh, from 32 and 64 points, changes that by +0.07 eV. The DFT code's own correction for the incomplete basis, taken from two further runs on that finer mesh, one without it and one with it and with the program's own choice of bands and screening cutoff, changes those states' separation by +0.38 eV. The numerical error is about ±0.26 eV, mostly from the basis. That error's share from the basis isn't measured for this crystal, but is taken as 40% of the correction, and at least 0.25 eV.", "The compact d levels of Cu converge very slowly with the basis in GW, so where they form a band edge, the gap rests on the DFT code's correction for that basis, and may be off by a few tenths of an eV. Spin–orbit coupling changes r²SCAN's gap by under 0.02 eV."], "on_the_method": {"caveats": ["The compact d levels of Cu converge very slowly with the basis in GW, so where they form a band edge, the gap rests on the DFT code's correction for that basis, and may be off by a few tenths of an eV.", "The numerical error is about ±0.26 eV, mostly from the basis. That error's share from the basis isn't measured for this crystal, but is taken as 40% of the correction, and at least 0.25 eV."], "uncertainty_of_the_calculation": {"band gap": "0.26 eV"}}}, "run_times": {"this_calculation": ["G₀W₀@PBE quasiparticle energies with their ground state, 2 runs (16 atoms, 815 bands, 100 eV screening cutoff): 13 min (16 k-points) and 24 min (32 k-points) on 16 vCPUs (Intel Xeon).", "G₀W₀@PBE quasiparticle energies with their ground state (16 atoms, 64 k-points, 815 bands, 100 eV screening cutoff): 29 min on 60 vCPUs (AMD EPYC).", "r²SCAN single point with band energies, 2 runs (16 atoms, 72 k-points): 24 s (bands at 6 k-points) and 52 s (bands at 12 k-points) on 4 vCPUs (AMD EPYC).", "G₀W₀@PBE quasiparticle energies without the basis correction, with their ground state (16 atoms, 64 k-points, 815 bands, 100 eV screening cutoff): 12 min on 16 vCPUs (Intel Xeon).", "G₀W₀@PBE quasiparticle energies with the basis correction, with their ground state (16 atoms, 64 k-points, 509 bands, 100 eV screening cutoff): 8.0 min on 16 vCPUs (Intel Xeon).", "r²SCAN+SOC single point with band energies (16 atoms, 48 k-points, with a search for the band edges over many further k-points): 35 s on 16 vCPUs (Intel Xeon).", "Together these used 44 vCPU-hours."]}}